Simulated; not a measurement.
{"formula": "CdSnAs2", "space_group": "P-4m2", "property": "surface energy and work function", "of": {"face": "(0 0 1)", "termination": "half a plane of Cd, with As at 1.53 Å beneath it as cut"}, "method": {"name": "r²SCAN+rVV10 on a slab", "program": "dft", "known_error": "In our r²SCAN tests, work functions were 0.2 eV too low on average and up to 0.7 (37 faces of 16 crystals), and five elements' mean surface energies within 21% of measurement; compounds' are untested."}, "notes": ["The surface stress is rough: in our test on one face of a metal, it went from 0.8 to 1.9 N/m with the mesh and the thickness.", "The cut leaves half of one plane on each side, and a face that ends in a whole plane can have very different values.", "The cut breaks 11.1 Cd–As (2.62 Å) bonds per nm², for the two new faces together.", "The slab is bare and stoichiometric. A learned potential (PET-OMat) chose its cut and starting positions, from which r²SCAN+rVV10 relaxed it. A reconstruction may have been missed, and no other thickness was tried.", "The values leave out spin–orbit coupling."], "caution": "Some of these results are doubtful; see the notes after them.", "values": {"surface_energy_J_per_m2": 0.56, "work_function_eV": null, "tensile_surface_stress_averaged_over_directions_N_per_m": 0.5, "outer_atoms_move_out_from_slab_middle_A": {"Cd": -1.13}}, "structure": {"cell": {"a": 4.254, "c": 6.175}, "sites": [["Cd", "1a", 0, 0, 0], ["Sn", "1c", 0.5, 0.5, 0.5], ["As", "2g", 0, 0.5, 0.2482]], "relaxed_in": "r²SCAN+rVV10", "starting_structure": "a calculated one from the Materials Project", "slab": {"atoms": 24, "thickness_A": 18.5, "surface_cell": {"a": 6.02, "b": 6.02, "gamma": 90.0}}}, "ground_state": {"method": "r²SCAN+rVV10", "program": "dft", "energy_above_hull_meV_per_atom": 24, "magnetic_order": "none"}, "notes_on_the_results": {"notes": ["The crystal has next to no gap, but the slab has one of 0.23 eV, and its Fermi level is taken at the middle of that. So its levels are unreliable, and aren't given as values.", "Relaxing moves Cd atoms by up to 1.1 Å, so the values are of a face that has rearranged, and may no longer end as it was cut.", "The remaining notes are on the crystal's structure and ground state.", "The crystal lies 24 meV per atom above another structure of this formula, one from the Materials Project in space group I-42d.", "The ground state's bands, in r²SCAN+rVV10, touch or overlap only slightly, and that functional can close a real gap."]}, "run_times": {"this_property": ["The learned potential PET-OMat, first guess at the structure, which DFT may not use (4 atoms): 8 s on 4 vCPUs (AMD EPYC).", "The learned potential PET-OMat, screening and relaxations of candidate slabs, 3 runs (at most 112 atoms): from 29 s (1 face) to 2.2 min (12 faces) on 16 vCPUs, summing to 3.7 min.", "r²SCAN+rVV10 relaxation in a fixed cell, 5 runs (cell with vacuum): from 32 s (24 atoms, 36 k-points, 4 steps) to 2.3 min (32 atoms, 27 k-points, 8 steps) on 16 vCPUs (Intel Xeon), summing to 6.8 min.", "r²SCAN+rVV10 single point, 8 runs: from 10 s (8 atoms, 891 k-points) to 1.9 min (32 atoms, 52 k-points, cell with vacuum) on 16 vCPUs (Intel Xeon), summing to 6.8 min.", "r²SCAN+rVV10 single point, 2 runs (4 atoms): 68 s (1,872 k-points) and 1.8 min (1,976 k-points) on 4 vCPUs (Intel Xeon).", "r²SCAN+rVV10 single point with band energies (24 atoms, 81 k-points, bands at 10 k-points, cell with vacuum): 58 s on 16 vCPUs (Intel Xeon).", "Together these used 5.1 vCPU-hours.", "These runs were for 5 cuts of its faces together."]}}